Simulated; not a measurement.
{"formula": "Fe5GaAl2", "space_group": "I4/mmm", "property": "magnetic ground state among collinear orders", "method": {"name": "r²SCAN", "program": "dft", "known_error": "On metals of V to Ni other than oxides and halides in our tests, it told rightly whether a magnet has a net moment or is an antiferromagnet in 82 of 96, made strong magnets' net moments 14% too large on average, and gave moments to 13 of 22 that have no magnetic order. Its competing phases and elements may have used one too. Put on one zero, their energies agreed within 0.13 meV per atom in nine of ten, but about one magnetic run in fifty ended in another state."}, "notes": ["The moments are spins alone, and a site's is that within a sphere whose radius is about 0.4 of its atom's shortest bond.", "A label such as Fe1 counts that element's sites, in the structure's order.", "Moments that are too large can reverse the polarisation's sign, as they do in iron.", "r²SCAN puts the magnetic metals Cr, Fe and Co too low in energy beside many of their compounds, so one that has been made can seem unstable, most of all where that element is among its competing phases.", "In our tests r²SCAN made most magnetic metals' net moments too large, a few by over half. A weak moment can be several times too large, and even a large one may not be real."], "caution": "Some of these results are doubtful; see the notes after them.", "structure": {"cell": {"a": 6.108, "c": 5.379}, "sites": [["Fe", "2a", 0, 0, 0], ["Fe", "8f", 0.25, 0.25, 0.25], ["Ga", "2b", 0, 0, 0.5], ["Al", "4c", 0, 0.5, 0]], "relaxed_in": "r²SCAN", "starting_structure": "a calculated one from the Alexandria database"}, "values": {"magnetic_order": "ferromagnetic", "kind_of_order_is_decided_in_this_method": true, "net_moment_μB_per_formula_unit": 12.07, "magnetisation_T": 1.4, "site_moments_μB": {"Fe1": 2.77, "Fe2": 2.52, "Ga": -0.1, "Al": -0.1}, "spin_polarisation_at_fermi_level_percent": -44, "list_of_orders": [{"order": "parallel spins", "energy_meV_per_magnetic_atom": 0}, {"order": "spins opposed in 1/4 of the Fe1–Fe2 pairs at 2.54 Å, none of the Fe2–Fe2 pairs at 2.69 Å and half at 3.05 Å", "energy_meV_per_magnetic_atom": 35}, {"order": "spins opposed in half of the Fe1–Fe2 pairs at 2.54 Å, none of the Fe2–Fe2 pairs at 2.69 Å and half at 3.05 Å", "energy_meV_per_magnetic_atom": 79}, {"order": "spins opposed in all of the Fe1–Fe2 pairs at 2.54 Å, none of the Fe2–Fe2 pairs at 2.69 Å and none at 3.05 Å", "energy_meV_per_magnetic_atom": 241}]}, "ground_state": {"method": "r²SCAN", "program": "dft", "energy_above_hull_meV_per_atom": 92}, "notes_on_the_results": {"notes": ["By their coarse meshes of k-points, the list's energies can be several meV off.", "The polarisation is averaged over about 0.1 eV, and is negative since it favours the minority spin.", "This is the lowest state found from ten collinear starts. The list's distances and energies, per Fe, are from rougher runs with fewer k-points, on the structure relaxed from parallel spins. With the two compared states relaxed and with the full k-points, the best other state (spins opposed in half of the Fe1–Fe2 pairs at 2.54 Å, all of Fe2–Fe2 at 2.69 Å and none at 3.05 Å) lies 7.1 meV per Fe higher. That state (spins opposed in half of the Fe1–Fe2 pairs at 2.54 Å, all of Fe2–Fe2 at 2.69 Å and none at 3.05 Å) ends in a cell of another shape, which differs from this one by a strain of up to 32%, so the difference isn't a coupling of the spins alone. The list leaves out further states, from +91 up."]}}